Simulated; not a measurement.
{"formula": "SrMgAgGa2", "space_group": "Imm2", "property": "optical response and colour of a metal", "method": {"name": "r²SCAN", "program": "dft", "known_error": "In our tests on 21 metals, its reflectance near 633 nm missed the measured one by 4 percentage points in the median, but by 19 to 28 in copper, TiN and AuAl₂, and in an earlier test by 38 in VN."}, "notes": ["The spectrum is that of independent particles, without local fields or spin–orbit coupling. The free electrons' damping isn't calculated, but taken as 0.1 eV. The transitions between bands are smeared by 0.1 eV, and their lifetimes, which would smooth peaks and dips, are left out.", "A reflectance is a flat surface's at normal incidence, and the colour is that of its mirror reflection in daylight. They and ε are means over polarisations. The film is free-standing and has that mean ε, and the sunlight is AM1.5G. The sphere is far smaller than the wavelength, and a value for a range is a mean over photon energy. The dip is the lowest clear local minimum from 390 to 750 nm, and its place is only rough.", "r²SCAN puts the filled d bands of Ag too high, so any transitions from them begin too low, in a true metal by some tenths of an eV.", "The lowest plasmon is taken as the first energy at which ε₁ rises through zero with an ε₂ under 2, or under 5 if that zero is sharp. The strongest peak of energy loss can lie far higher. Over 8 eV ε₁ often grazes zero, so the plasmon can be many eV wide, and another zero could have counted. Its energy hasn't been tested against measurement."], "values": {"unscreened_plasma_energy_of_free_electrons_eV": 5.1, "least_unscreened_plasma_energy_over_polarisations_eV": 4.71, "polarisation_of_plasmon_and_onset": "along c", "lowest_plasmon_eV": 11.57, "interband_onset_eV": null, "reflectance_percent": {"450 nm": 56, "550 nm": 60, "633 nm": 49, "650 nm": 49}, "permittivity_at_633_nm": {"ε1": 5.5, "ε2": 18}, "dip_in_reflectance": {"wavelength_nm": 650, "reflectance_percent": 49}, "interband_ε2": {"0.5 eV": 36, "0.75 eV": 24, "1 eV": 17, "1.25 eV": 17, "1.5 eV": 19, "2 eV": 20, "3 eV": 12, "5 eV": 4.0}, "colour_CIELAB": {"L*": 81, "a*": -7, "b*": 1, "C*": 7}, "sunlight_absorbed_by_an_opaque_piece_percent": 40, "daylight_through_a_10_nm_film_percent": 19, "width_of_hyperbolic_range_eV": 0.0, "absorption_of_a_small_sphere_in_water_um2_per_um3": {"400 to 700 nm": 16, "700 to 1350 nm": 6.8}, "mean_interband_ε2_from_800_to_2500_nm": 21}, "structure": {"cell": {"a": 4.323, "b": 4.463, "c": 11.646}, "sites": [["Sr", "2a", 0, 0, 0], ["Mg", "2b", 0, 0.5, 0.2545], ["Ag", "2a", 0, 0, 0.6133], ["Ga", "2a", 0, 0, 0.3873], ["Ga", "2b", 0, 0.5, 0.7551]], "relaxed_in": "r²SCAN", "starting_structure": "a calculated one from the Alexandria database"}, "ground_state": {"method": "r²SCAN", "program": "dft", "energy_above_hull_meV_per_atom": 69, "magnetic_order": "none"}, "notes_on_the_results": {"notes": ["The free electrons' plasma energy is 5.10 eV (4.7 along a, 4.9 along b and 5.6 along c). The plasmon is given for light polarised along c, where the crystal conducts best. With the transitions between bands, the lowest plasmon lies at 11.57 eV, where that polarisation's ε₁ rises through zero and ε₂, with the free electrons' part, is 0.49.", "Up to 8 eV, the mean ε₂ of the transitions between bands has a local peak of 27 at 2.2 eV. For light polarised along c, the ε₂ of the transitions between bands is already over 1 at 0.3 eV, the lowest energy that is looked at, so no onset is given. A clear window, in which it stays under 1 just above the plasmon, is looked for only where the plasmon lies under 5 eV.", "At 633 nm, by axis, ε is 14 + 23i along a, 5.1 + 17i along b and −2.2 + 13i along c. Depending on the polarisation, it reflects 51% along a, 47% along b and 50% along c, a contrast of 4 points.", "Between 0.5 and 5 eV, a small sphere of it in water absorbs with its most prominent peak at 1.84 eV, where its cross-section for each volume is 12 μm² per μm³ and ε is −4.0 + 12i for the polarisation that absorbs most. By 5 eV that cross-section has risen further, to 131. The sphere's plasmon needs ε₁ near −3.5 and a small ε₂.", "From 1.03 eV to 2.17 eV, ε₁ is negative for one polarisation and positive for another. But to count as hyperbolic it has to be larger in size than ε₂ in both, and no such range is 0.05 eV wide. Within that stretch it comes nearest at 1.28 eV, where ε is 9.2 + 22i along a, 0.85 + 17i along b and −17 + 16i along c."]}, "run_times": {"this_property": ["r²SCAN single point with independent-particle optics (5 atoms, 576 k-points, 72 bands, k·p interpolation between the k-points): 76 s on 4 vCPUs (AMD EPYC)."]}}